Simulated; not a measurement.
{"formula": "K5AuO2At2", "space_group": "Pbam", "property": "electric field gradients and quadrupole couplings", "method": {"name": "r²SCAN+rVV10", "program": "dft", "known_error": "These runs use's own PAW data, which differ from the ground state's."}, "notes": ["The gradients are for atoms at rest. Vzz is the tensor's principal value of largest size. A coupling is the size of eQVzz/h, for the isotope's tabulated quadrupole moment Q (Stone, IAEA, INDC(NDS)-0833, 2021). A site's number counts its element's sites in the structure's order.", "Spin–orbit coupling is left out, which can move the gradients at and beside Au and At. In our tests it moved some heavy elements' by next to nothing, and Bi's in Bi₂Se₃ by over half.", "We haven't compared a gradient at At with measurement, so the known error doesn't cover it.", "The remaining notes are on the crystal's structure and ground state.", "Nearly all the compounds of At from which the hull is built are copies of like elements' compounds, so a missing competing phase is likelier than usual.", "Spin–orbit coupling, left out unless a result names it, is strong in At. In our r²SCAN tests it raised four astatides' formation energies by 0.2 eV per At atom, lowered KAtF₄'s by as much, and narrowed the astatides' gaps by up to 0.9 eV.", "In our tests on compounds of Rh, Ir, Pd, Pt or Au with oxygen or a halogen, the gap in r²SCAN+rVV10 was typically 30 to 50% narrower than HSE06's, which may itself be too wide."], "structure": {"cell": {"a": 7.198, "b": 14.065, "c": 5.523}, "sites": [["K", "2a", 0, 0, 0], ["K", "4g", 0.0949, 0.2598, 0], ["K", "4h", 0.166, 0.6001, 0.5], ["Au", "2c", 0, 0.5, 0], ["O", "4g", 0.182, 0.6101, 0], ["At", "4h", 0.1555, 0.8558, 0.5]], "relaxed_in": "r²SCAN+rVV10", "starting_structure": "a guess, made by putting other elements into another crystal's structure, with its cell estimated from like compounds, by learned potentials and a fit to DFT's volumes"}, "values": {"sites": {"K1": {"Vzz_1e21_V_per_m2": -4.95, "asymmetry": 0.14, "isotope": "39K", "quadrupole_coupling_size_MHz": 7.22, "highest_NQR_line_MHz": 3.62}, "K2": {"Vzz_1e21_V_per_m2": -5.25, "asymmetry": 0.24, "isotope": "39K", "quadrupole_coupling_size_MHz": 7.65, "highest_NQR_line_MHz": 3.86}, "K3": {"Vzz_1e21_V_per_m2": -5.1, "asymmetry": 0.01, "isotope": "39K", "quadrupole_coupling_size_MHz": 7.43, "highest_NQR_line_MHz": 3.72}, "Au": {"Vzz_1e21_V_per_m2": -53.5, "asymmetry": 0.12, "Vzz_axis": "towards a neighbouring O", "isotope": "197Au", "quadrupole_coupling_size_MHz": 708, "highest_NQR_line_MHz": 355}, "O": {"Vzz_1e21_V_per_m2": 10.7, "asymmetry": 0.03, "isotope": "17O", "quadrupole_coupling_size_MHz": 6.64, "highest_NQR_line_MHz": 1.99}, "At": {"Vzz_1e21_V_per_m2": 5.81, "asymmetry": 0.01}}}, "ground_state": {"method": "r²SCAN+rVV10", "program": "dft", "energy_above_hull_meV_per_atom": 0, "magnetic_order": "none"}, "notes_on_the_results": {"notes": ["Among the atoms of Au, Vzz lies along 2 different directions.", "By Löwdin's projections in the DFT code, Au's d orbitals hold 9.53 electrons, and dxy + dx²−y² − (dxz + dyz)/2 − dz² is +0.44, with z along the axis of Vzz. These counts move charge from anions to cations, so they compare only between sites with like neighbours, and to about 0.03 electron. A positive imbalance makes Vzz more positive, but uneven p orbitals, which aren't counted, often outweigh it.", "The gradient at Au is less sure than the known error says. Those of linear gold(I) were 11 to 38% too small, and those of square-planar gold(III) up to 1.9 mm/s off, most of all where the measured one is near zero."]}, "run_times": {"this_property": ["r²SCAN+rVV10 single point with electric field gradients (20 atoms, 80 k-points): 2.1 min on 4 vCPUs (Intel Xeon).", "r²SCAN+rVV10 single point (20 atoms, 80 k-points): 35 s on 16 vCPUs (Intel Xeon).", "Together these used 18 vCPU-minutes."]}}